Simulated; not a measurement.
{"formula": "La3CuZn3", "space_group": "Imm2", "property": "electric field gradients and quadrupole couplings", "method": {"name": "r²SCAN", "program": "dft", "known_error": "In our tests on 74 crystals, 83 quadrupole couplings of various elements lay typically 10% from the measured ones, and within 25% four times in five, though small ones can be far off."}, "notes": ["The gradients are for atoms at rest. Vzz is the tensor's principal value of largest size. A coupling is the size of eQVzz/h, for the isotope's tabulated quadrupole moment Q (Stone, IAEA, INDC(NDS)-0833, 2021). A site's number counts its element's sites in the structure's order."], "values": {"sites": {"La1": {"Vzz_1e21_V_per_m2": 8.1, "asymmetry": 0.48, "isotope": "139La", "quadrupole_coupling_size_MHz": 40.3, "highest_NQR_line_MHz": 8.44}, "La2": {"Vzz_1e21_V_per_m2": 7.77, "asymmetry": 0.12, "isotope": "139La", "quadrupole_coupling_size_MHz": 38.7, "highest_NQR_line_MHz": 8.28}, "La3": {"Vzz_1e21_V_per_m2": 8.18, "asymmetry": 0.27, "isotope": "139La", "quadrupole_coupling_size_MHz": 40.8, "highest_NQR_line_MHz": 8.67}, "Cu": {"Vzz_1e21_V_per_m2": 7.71, "asymmetry": 0.06, "Vzz_axis": "along a", "isotope": "63Cu", "quadrupole_coupling_size_MHz": 41.0, "highest_NQR_line_MHz": 20.5}, "Zn1": {"Vzz_1e21_V_per_m2": 6.6, "asymmetry": 0.35, "isotope": "67Zn", "quadrupole_coupling_size_MHz": 19.5, "highest_NQR_line_MHz": 5.7}, "Zn2": {"Vzz_1e21_V_per_m2": 6.43, "asymmetry": 0.25, "isotope": "67Zn", "quadrupole_coupling_size_MHz": 19.0, "highest_NQR_line_MHz": 5.63}, "Zn3": {"Vzz_1e21_V_per_m2": 7.26, "asymmetry": 0.33, "isotope": "67Zn", "quadrupole_coupling_size_MHz": 21.4, "highest_NQR_line_MHz": 6.29}}}, "structure": {"cell": {"a": 3.766, "b": 4.57, "c": 19.956}, "sites": [["La", "2a", 0, 0, 0], ["La", "2a", 0, 0, 0.3745], ["La", "2b", 0, 0.5, 0.1817], ["Cu", "2b", 0, 0.5, 0.62], ["Zn", "2a", 0, 0, 0.5515], ["Zn", "2a", 0, 0, 0.819], ["Zn", "2b", 0, 0.5, 0.7479]], "relaxed_in": "r²SCAN", "starting_structure": "a calculated one from the Alexandria database"}, "ground_state": {"method": "r²SCAN", "program": "dft", "energy_above_hull_meV_per_atom": 31, "magnetic_order": "none"}, "notes_on_the_results": {"notes": ["By Löwdin's projections, Cu's d orbitals hold 9.72 electrons, and dxy + dx²−y² − (dxz + dyz)/2 − dz² is −0.01, with z along the axis of Vzz. These counts move charge from anions to cations, so they compare only between sites with like neighbours, and to about 0.03 electron. A positive imbalance makes Vzz more positive, but uneven p orbitals, which aren't counted, often outweigh it.", "At La1, La2, La3, Zn1, Zn2 and Zn3, a coarser mesh of k-points may change the gradient by up to a quarter, or by 0.04 × 10²¹ V/m² where it is small."]}, "run_times": {"this_property": ["r²SCAN single point with electric field gradients, 2 runs (7 atoms): 27 s (1,296 k-points) and 54 s (2,592 k-points) on 16 vCPUs (AMD EPYC).", "r²SCAN single point (7 atoms, 560 k-points): 71 s on 4 vCPUs (AMD EPYC).", "Together these used 26 vCPU-minutes."]}}